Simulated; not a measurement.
{"formula": "LiPrO2", "space_group": "P2_1/c", "property": "surface energy and band edges", "of": {"face": "(0 1 0)", "termination": "Pr, with LiO at 0.41 Å beneath it as cut"}, "method": {"name": "r²SCAN on a slab", "program": "our DFT code"}, "notes": ["The cut breaks 18.1 Pr–O (2.50 to 2.54 Å) and 6.0 Li–O (1.90 Å) bonds per nm², for the two new faces together.", "The slab is bare and stoichiometric. A learned potential (PET-OMat) chose its cut and starting positions, from which r²SCAN relaxed it, with its middle held.", "The remaining notes are on the crystal's structure and ground state.", "Pr is calculated as trivalent, with its 4f electrons held in the core, so their moment and levels are left out. Its PAW file is pslibrary's, regenerated with an added f projector that was set by agreement with VASP.", "Pr's filled 4f level can really lie above the anions' bands, and narrow the gap greatly.", "The gap in r²SCAN is usually too narrow, unless a real 4f level lies inside it."], "caution": "Some of these results are doubtful; see the notes after them.", "structure": {"cell": {"a": 5.813, "b": 6.146, "c": 5.827, "beta": 102.26}, "sites": [["Li", "4e", 0.1638, 0.1418, 0.1888], ["Pr", "4e", 0.2989, 0.57, 0.1984], ["O", "4e", 0.0733, 0.6305, 0.7961], ["O", "4e", 0.4084, 0.2386, 0.9838]], "relaxed_in": "r²SCAN", "starting_structure": "a calculated one from the Materials Project", "slab": {"atoms": 48, "thickness_A": 18.4, "surface_cell": {"a": 5.81, "b": 5.83, "gamma": 102.3}}}, "values": {"surface_energy_J_per_m2": null, "ionisation_energy_eV": null, "electron_affinity_eV": null}, "ground_state": {"method": "r²SCAN", "program": "our DFT code", "energy_above_hull_meV_per_atom": 0, "magnetic_order_without_4f_moments": "none"}, "notes_on_the_results": {"notes": ["More than 3.5 Å below the face, neighbouring atoms move 0.6 Å against each other as the slab relaxes, so it may no longer be a piece of this crystal. So its figures are unreliable, and none is given as a value.", "The remaining notes are on the crystal's structure and ground state.", "Learned potentials relaxed some other structures of this formula and put them higher, and DFT didn't calculate them, so one may still be lower."], "on_the_method": {"known_error": "None applies, since it gives no value."}}, "run_times": {"this_property": ["The learned potential PET-OMat, first guess at the structure, which DFT may not use (16 atoms): 9 s on 4 vCPUs (AMD EPYC).", "The learned potential PET-OMat, screening and relaxations of candidate slabs, 4 runs (at most 128 atoms): from 91 s (1 face) to 7.3 min (14 faces) on 16 vCPUs (AMD EPYC), summing to 13 min.", "Our DFT code, r²SCAN relaxation in a fixed cell, 8 runs (cell with vacuum): from 13 s (32 atoms, 9 k-points, 6 steps) to 80 s (128 atoms, 6 k-points, 7 steps) on 16 vCPUs (AMD EPYC), summing to 4.9 min.", "Our DFT code, r²SCAN single point, 8 runs (cell with vacuum): from 11 s (32 atoms, 16 k-points) to 59 s (128 atoms, 8 k-points) on 16 vCPUs (AMD EPYC), summing to 3.3 min.", "Our DFT code, r²SCAN single point, 6 runs: from 12 s (16 atoms, 4×4×4 k-mesh) to 40 s (80 atoms, 2 k-points, cell with vacuum) on 4 vCPUs (AMD EPYC), summing to 2.0 min.", "Our DFT code, r²SCAN single point with band energies, 4 runs (cell with vacuum): from 39 s (48 atoms, 16 k-points, bands at 38 k-points) to 1.8 min (128 atoms, 8 k-points, bands at 14 k-points) on 16 vCPUs (AMD EPYC), summing to 4.0 min.", "Our DFT code, r²SCAN single point with band energies, 2 runs (16 atoms, bands at 1 k-point): 9 s (30 k-points) and 11 s (40 k-points) on 4 vCPUs (AMD EPYC).", "Our DFT code, HSE06 single point with band energies (16 atoms, 30 k-points, bands at 3 k-points): 62 s on 16 vCPUs (AMD EPYC).", "Our DFT code, HSE06 single point, 3 runs (cell with vacuum): from 3.7 min (32 atoms, 6 k-points) to 28 min (80 atoms, 2 k-points) on 16 vCPUs (AMD EPYC), summing to 36 min.", "Together these used 17 vCPU-hours.", "These runs were for 4 cuts of its faces together."]}}